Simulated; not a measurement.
{"material": "amorphous SiO₂", "defect": "In in place of Si", "method": "These results are calculated by density functional theory, in the hybrid HSE06 unless a key names another functional. The film is modelled by 6 periodic cells, with no surface, which were chosen from 12 for a low energy, a wide gap and few dangling bonds. First the learned potential PET-MAD-S 1.6 quenched them from the melt at about 80 K/ps, with springs to keep hot anions from pairing. r²SCAN then aged each by keeping whichever of over 100 local disturbances lowered it, and r²SCAN+rVV10 relaxed it to zero stress. Plain r²SCAN then relaxed its atoms once more. Each site is a random Si atom of a cell. The film only relaxes about the defect, and isn't melted or annealed with it, so an impurity that was there during growth may be bonded otherwise. Our plane-wave PAW DFT code relaxed each charge at fixed volume and spin, first in r²SCAN (500 eV) from distorted starts and from the neighbouring charges' structures, and then in HSE06 (450 eV) from the best of those, at the k-point (¼, ¼, ¼), with Γ too for the band edges. Spin–orbit coupling and zero-point motion are left out. Charged cells have Kumagai and Oba's correction, and vertical levels that of Gake et al., both in our own code, with the film's dielectric constants from perturbation theory in r²SCAN, at Γ in one to three of its cells.", "known_error": "In our tests, mostly on vacancies, H and main-group guests in oxides and nitrides, a site's thermodynamic level in HSE06 moved by 0.05 eV in VASP at the same structures (root mean square), by 0.2 in a cell four times as large, and by 0.2 with 60% more starts, which moved a mean of six sites by 0.1. Most hardly moved, and a few by 1 eV or more. Those starts moved HSE06's vertical levels by 0.4 eV, and formation energies in both HSE06 and r²SCAN by 0.2, apart from two sites in Si₃N₄. Where we compared them, HSE06's gaps of such cells lay from about 1.5 eV under measured ones (SiO₂ and AlN) to about 1 over (Nb₂O₅), so whether a level near an edge is in a real film's gap isn't settled.", "check_against_measurements": "In HSE06, eleven vertical levels in amorphous oxides were 0.9 eV from measured absorption, photoemission and detrapping energies (root mean square), which misses our bar of 0.6, though an absorption also has the attraction that these leave out. The error in a change was 1.2 eV, against 2.1 for predicting none. HSE06's thermodynamic levels in two silicate glasses failed against redox potentials in melts: under 80% of pairs were in order, and changes were worse than predicting none. A melt compensates each charge and these cells don't, and the errors follow the defect's charge, by about 1 eV for each unit.", "warnings": ["Some of these results are doubtful; see the notes after them."], "definitions": "A level is the Fermi level at which two relaxed charges are equal in energy, whatever barrier lies between them. A vertical level keeps the atoms of its first charge, and has no attraction between electron and hole. Each method's edges are its own highest filled and lowest empty levels of the same cell with nothing added. They can be tail states, and they and the film's own traps can lie on the miscoordinated atoms that a fast quench leaves. U is the level at which a charge gains an electron less that at which it loses one. It is given only at sites where every carrier is on or beside the defect, and the spin on the In changes in both steps with no bond between anions made or broken, so its mean needn't be the difference of the mean levels. A carrier counts as spread if under about half of it lies in a sphere of 15 atoms' volume. So small a cell can't hold a shallow, hydrogen-like state. A state with no unpaired electron is spin-restricted. Each method has its own state of each charge, which is the lowest that it found, except that one with a spread carrier has to be 0.7 eV lower to count, and one with a carrier trapped elsewhere 0.5 eV. Charges that weren't tried can be lower, as the film itself can trap further carriers. A bond is any contact within 0.45 Å of the covalent radii's sum that no third atom bridges at over 80°. Formation energies have the Fermi level at the method's own valence edge, and exchange atoms with tetragonal In and Si. They leave out what the glass itself gained, where undoing the defect shows a gain. If the In held all the change, its formal valence would be the charge plus 4. An atom's spin or share is that in its Voronoi cell.", "charges_tried": ["0", "−1", "−2"], "charges_left_out_as_too_large_for_the_cell": ["−3"], "site": "5 of 6", "place_angstrom": [10.19, 10.55, 8.15], "bonds_of_the_Si_that_was_there_in_r2scan": "O at 1.60, O at 1.61, O at 1.62, O at 1.63 Å", "the_host_cells_atoms_by_number_of_bonds_in_r2scan": {"O": {"2": 72}, "Si": {"4": 36}}, "structure_before_relaxing_made_from_the_r2scan_host": {"lattice_angstrom": [[11.877, -0.06, -0.297], [-0.068, 11.385, -0.465], [-0.317, -0.476, 11.243]], "positions_angstrom": {"O1": [5.76, 6.25, 10.24], "O2": [6.48, -0.36, 7.38], "O3": [9.84, 4.15, 0.96], "O4": [4.8, 6.81, 7.69], "O5": [5.25, 3.54, -0.12], "O6": [11.4, 9.49, 7.95], "O7": [1.22, 1.02, 10.57], "O8": [0.94, 4.47, 8.99], "O9": [3.06, 2.71, 9.34], "O10": [4.76, 6.53, 3.7], "O11": [6.75, 5.13, 1.15], "O12": [8.39, 1.08, 6.36], "O13": [3.46, 5.29, 9.33], "O14": [11.2, 0.19, 5.59], "O15": [4.84, 10.05, 8.8], "O16": [8.43, 9.53, -0.23], "O17": [0.31, 7.93, 6.27], "O18": [10.52, 5.15, 7.31], "O19": [1.69, 4.62, 3.09], "O20": [1.73, 10.85, 5.32], "O21": [11.64, 9.66, 3.37], "O22": [7.74, 4.56, 10.16], "O23": [7.79, 10.16, 4.8], "O24": [3.38, 1.71, 6.04], "O25": [1.14, 8.69, 1.66], "O26": [3.09, -0.08, 7.99], "O27": [7.16, 10.96, 9.42], "O28": [11.54, 10.78, 1.01], "O29": [11.13, 3.67, 3.34], "O30": [5.88, 9.14, 3.41], "O31": [1.48, 3.14, 5.09], "O32": [8.21, 7.13, 0.59], "O33": [2.55, 6.49, 1.58], "O34": [5.38, 1.32, 9.15], "O35": [4.0, 4.14, 4.92], "O36": [0.9, 0.68, 3.74], "O37": [10.39, 8.42, 1.27], "O38": [9.08, 2.22, 2.79], "O39": [0.43, 2.06, 1.6], "O40": [10.5, 5.2, 9.89], "O41": [5.85, 4.47, 8.34], "O42": [8.43, 3.48, 5.41], "O43": [0.14, 6.98, 8.76], "O44": [8.76, 6.06, 5.4], "O45": [2.18, 11.55, 1.0], "O46": [9.72, 10.61, 9.69], "O47": [0.37, 5.49, 5.24], "O48": [2.37, 10.06, 9.78], "O49": [11.27, 2.87, 10.47], "O50": [2.61, 6.65, 6.09], "O51": [4.87, 4.12, 2.52], "O52": [2.78, 4.05, 7.15], "O53": [8.74, 4.79, 3.16], "O54": [9.83, 7.63, 7.18], "O55": [2.08, 3.88, 0.6], "O56": [8.58, 0.67, 0.89], "O57": [3.46, 8.61, 2.96], "O58": [8.94, 10.24, 7.17], "O59": [8.21, 9.15, 2.38], "O60": [2.93, 8.65, 7.65], "O61": [7.23, 0.16, 3.11], "O62": [4.5, 8.36, 5.51], "O63": [6.49, 4.88, 4.53], "O64": [12.04, 5.45, 0.88], "O65": [10.86, 0.6, 8.24], "O66": [10.53, 2.55, 6.63], "O67": [8.22, 3.13, 7.99], "O68": [8.02, 5.79, 7.86], "O69": [1.38, 7.4, 3.87], "O70": [1.12, 1.52, 7.31], "O71": [4.06, 1.26, -0.15], "O72": [6.72, 2.42, 1.75], "Si73": [2.38, 0.64, 6.76], "Si74": [1.17, 6.89, 5.38], "Si75": [8.08, 4.83, 4.62], "Si76": [5.0, 4.93, 3.92], "Si77": [8.91, 2.57, 6.63], "Si78": [0.38, 11.02, 4.43], "Si79": [1.68, 5.13, 1.58], "Si80": [2.34, -0.01, 11.17], "Si81": [4.96, 5.73, 8.9], "Si82": [11.41, 1.22, 6.86], "Si83": [0.97, 2.71, 0.21], "Si84": [2.16, 7.78, 2.51], "Si85": [0.64, 4.23, 4.26], "Si86": [2.52, 4.12, 8.73], "Si87": [3.27, 9.99, 8.44], "Si88": [7.87, 1.35, 2.16], "Si89": [11.62, 9.34, 1.76], "Si90": [11.41, 7.98, 7.39], "Si91": [5.91, 3.77, 1.33], "Si92": [8.62, 11.03, -0.79], "Si93": [7.47, 4.44, 8.57], "Si94": [5.99, -0.18, 8.91], "Si95": [4.7, 8.15, 3.91], "Si96": [9.28, 6.15, 6.92], "Si97": [3.75, 7.59, 6.74], "Si98": [-0.37, 5.43, 8.9], "Si99": [9.73, 3.69, 2.53], "Si100": [0.83, 0.6, 2.14], "Si101": [4.27, 1.99, 10.14], "Si102": [7.25, 6.03, -0.09], "Si103": [7.87, 10.96, 6.2], "Si104": [8.8, 8.56, 1.0], "Si105": [10.65, 4.21, 11.17], "Si106": [7.23, 10.04, 3.3], "Si107": [2.95, 3.27, 5.77], "In108": [10.19, 10.55, 8.15]}}, "gap_in_hse06_ev": 7.45, "gap_in_r2scan_ev": 6.3, "levels": [{"charges": "0/−1", "above_valence_edge_in_hse06_ev": 2.02, "below_conduction_edge_in_hse06_ev": 5.43, "above_valence_edge_in_r2scan_ev": 1.32, "notes_on_hse06": ["Here the spin changes on the atoms beside the In, and hardly on the In itself."]}, {"charges": "−1/−2", "above_valence_edge_in_hse06_ev": 7.96, "below_conduction_edge_in_hse06_ev": -0.51, "above_valence_edge_in_r2scan_ev": 6.83, "notes_on_hse06": ["Here it lies above the conduction edge, so charge −2 is at best metastable."]}], "vertical_levels": [{"from_charge": "0", "to_charge": "−1", "above_valence_edge_in_hse06_ev": 4.19, "below_conduction_edge_in_hse06_ev": 3.26}, {"from_charge": "−1", "to_charge": "0", "above_valence_edge_in_hse06_ev": 0.73, "below_conduction_edge_in_hse06_ev": 6.72}, {"from_charge": "−2", "to_charge": "−1", "above_valence_edge_in_hse06_ev": 6.17, "below_conduction_edge_in_hse06_ev": 1.28}], "states_in_hse06": [{"charge": "0", "unpaired_electrons": 1, "carriers": "on or beside the defect", "lowest_of_the_charges_tried_at_fermi_levels": "below 2.02 eV", "formation_energy_in_r2scan_ev": 7.51, "bonds_of_the_added_In": "O at 1.95, O at 1.96, O at 2.00, O at 2.18 Å", "atoms_with_most_spin": [{"atom": "O58", "spin": 0.66, "from_the_added_atom_angstrom": 2.2, "bonds": "Si at 1.65, In at 2.18 Å"}, {"atom": "O65", "spin": 0.31, "from_the_added_atom_angstrom": 2.0, "bonds": "Si at 1.61, In at 2.00 Å"}], "other_minima": [{"uncorrected_energy_over_this_in_hse06_ev": 0.2, "unpaired_electrons": 1}, {"uncorrected_energy_over_this_in_hse06_ev": 0.37, "unpaired_electrons": 1}], "unpaired_electrons_tried_in_either_method": [1], "starts": {"HSE06": 3, "r²SCAN": 9}, "largest_force_ev_per_angstrom": 0.034, "relaxed_positions_of_atoms_that_moved_over_0.15_angstrom": {"O6": [11.86, 9.38, 8.04], "O10": [4.62, 6.61, 3.85], "O12": [8.27, 1.23, 6.26], "O26": [2.97, -0.09, 8.08], "O27": [7.23, 10.9, 9.27], "O32": [8.1, 7.27, 0.59], "O36": [1.01, 0.58, 3.78], "O39": [0.55, 2.01, 1.68], "O40": [10.52, 5.06, 9.83], "O42": [8.27, 3.62, 5.43], "O46": [9.59, 11.25, 10.34], "O48": [2.48, 10.0, 9.88], "O51": [4.68, 4.4, 2.45], "O54": [9.94, 7.7, 7.27], "O56": [7.74, 0.73, 0.92], "O58": [9.05, 10.45, 7.08], "O59": [8.08, 9.33, 2.34], "O61": [7.06, 0.31, 3.35], "O62": [4.36, 8.49, 5.55], "O63": [6.48, 5.05, 4.38], "O65": [10.51, 0.81, 8.03], "O66": [10.48, 2.63, 6.36], "O72": [6.51, 2.66, 2.13], "Si82": [11.28, 1.27, 6.7], "Si88": [7.58, 1.47, 2.33], "Si90": [11.56, 7.94, 7.44], "Si91": [5.8, 3.92, 1.4], "Si92": [8.41, 11.24, -0.64], "Si104": [8.71, 8.69, 1.01], "Si106": [7.13, 10.13, 3.36], "In108": [10.47, 10.56, 8.73]}}, {"charge": "−1", "unpaired_electrons": 0, "lowest_of_the_charges_tried_at_fermi_levels": "above 2.02 eV", "formation_energy_in_r2scan_ev": 8.83, "correction_included_in_hse06_ev": 0.31, "bonds_of_the_added_In": "O at 1.99, O at 2.00, O at 2.01, O at 2.01 Å", "unpaired_electrons_tried_in_either_method": [0], "starts": {"HSE06": 1, "r²SCAN": 8}, "largest_force_ev_per_angstrom": 0.025, "relaxed_positions_of_atoms_that_moved_over_0.15_angstrom": {"O2": [6.35, -0.26, 7.28], "O6": [11.8, 9.37, 8.05], "O10": [4.63, 6.63, 3.81], "O16": [8.27, 9.66, -0.21], "O25": [1.01, 8.61, 1.65], "O27": [7.18, 10.94, 9.25], "O30": [5.72, 9.24, 3.39], "O37": [10.26, 8.56, 1.29], "O39": [0.56, 2.06, 1.69], "O42": [8.19, 3.47, 5.41], "O43": [0.28, 6.84, 8.76], "O46": [9.62, 11.03, 10.22], "O51": [4.72, 4.38, 2.47], "O54": [9.98, 7.61, 7.28], "O56": [7.85, 0.8, 0.85], "O58": [8.74, 10.1, 7.11], "O59": [8.03, 9.24, 2.34], "O61": [7.07, 0.28, 3.24], "O62": [4.39, 8.49, 5.54], "O63": [6.49, 5.08, 4.41], "O65": [10.81, 0.99, 8.21], "O66": [10.46, 2.6, 6.3], "O70": [1.1, 1.58, 7.17], "O72": [6.58, 2.68, 2.12], "Si88": [7.64, 1.47, 2.27], "Si90": [11.58, 7.93, 7.46], "Si91": [5.84, 3.92, 1.4], "Si92": [8.42, 11.2, -0.7], "Si95": [4.57, 8.26, 3.94], "Si104": [8.67, 8.68, 0.98], "Si106": [7.08, 10.12, 3.31], "In108": [10.22, 10.57, 8.38]}}, {"charge": "−2", "unpaired_electrons": 1, "carriers": "on or beside the defect", "formation_energy_in_r2scan_ev": 15.65, "correction_included_in_hse06_ev": 1.51, "bonds_of_the_added_In": "O at 2.06, O at 2.11, O at 2.18, O at 2.19 Å", "atoms_with_most_spin": [{"atom": "In108", "spin": 0.52}, {"atom": "O6", "spin": 0.12, "from_the_added_atom_angstrom": 2.2, "bonds": "Si at 1.56, In at 2.18 Å"}, {"atom": "O46", "spin": 0.12, "from_the_added_atom_angstrom": 2.2, "bonds": "Si at 1.56, In at 2.19 Å"}], "unpaired_electrons_tried_in_either_method": [1], "starts": {"HSE06": 1, "r²SCAN": 11}, "largest_force_ev_per_angstrom": 0.02, "relaxed_positions_of_atoms_that_moved_over_0.15_angstrom": {"O6": [11.98, 9.52, 7.7], "O10": [4.73, 6.66, 3.88], "O11": [6.72, 5.29, 1.11], "O12": [8.27, 1.11, 6.49], "O16": [8.53, 9.84, -0.09], "O17": [0.34, 7.78, 6.13], "O22": [7.79, 4.78, 10.17], "O26": [2.94, -0.1, 8.03], "O27": [7.05, 10.8, 9.39], "O30": [5.76, 9.3, 3.48], "O31": [1.62, 3.07, 4.98], "O32": [8.06, 7.39, 0.6], "O37": [10.28, 8.46, 1.43], "O38": [9.06, 2.16, 2.59], "O41": [5.96, 4.6, 8.31], "O42": [8.29, 3.46, 5.45], "O43": [0.29, 6.96, 8.69], "O46": [9.4, 11.63, 10.35], "O47": [0.45, 5.35, 5.19], "O51": [4.73, 4.47, 2.49], "O54": [10.03, 7.68, 7.14], "O56": [7.5, 0.76, 0.95], "O58": [8.8, 10.18, 7.29], "O59": [8.08, 9.36, 2.43], "O61": [7.09, 0.38, 3.44], "O62": [4.32, 8.54, 5.54], "O63": [6.54, 5.02, 4.44], "O65": [10.86, 0.82, 8.33], "O66": [10.49, 2.52, 6.46], "O67": [8.32, 3.27, 8.03], "O68": [8.15, 5.93, 7.86], "O69": [1.45, 7.25, 3.8], "O72": [6.59, 2.78, 2.25], "Si74": [1.22, 6.76, 5.31], "Si88": [7.58, 1.5, 2.35], "Si90": [11.63, 8.05, 7.32], "Si91": [5.85, 3.97, 1.44], "Si92": [8.36, 11.38, -0.6], "Si93": [7.58, 4.59, 8.56], "Si95": [4.61, 8.29, 3.96], "Si96": [9.42, 6.23, 6.91], "Si102": [7.23, 6.22, -0.1], "Si103": [7.83, 10.94, 6.35], "Si104": [8.72, 8.78, 1.08], "Si106": [7.14, 10.19, 3.45], "In108": [10.3, 10.42, 8.76]}}], "notes_on_the_results": {"warnings": ["HSE06 often shares a hole between two O in silica, as at five of our six sites of Al there, where spin resonance finds it on one."]}}